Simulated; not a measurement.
{"film": "amorphous Ga–Zn oxide (Ga:Zn = 5:1)", "defect": "one H in an oxygen vacancy", "method": "Plane-wave PAW DFT in our DFT code, at the one k-point (¼, ¼, ¼) and at the film's own fixed lattice. r²SCAN found the structures, with the middle of a smooth cutoff at 330 eV in the searches and then at 540 eV. HSE06, DD-PBE0 and HISS are single points at those structures, at 510 eV. DD-PBE0 has 1/ε∞ = 0.309 of exact exchange, by the film's calculated ε∞, and HISS is a double range-separated hybrid. An even number of electrons was relaxed without spin, and then tested for a lower magnetic state in r²SCAN, but in the hybrids only at saddles with a narrow gap. \"HSE06, relaxed\" is no single point, but has each structure converged again in HSE06. At each charge DFT relaxed starting structures about the site, and for a full shell that stayed there a learned potential proposed more. The lowest form at the site was taken, which needn't be the lowest in the cell. Where hops were searched, it then settled, step by step, into any lower minimum that it reaches with its electrons kept, either over less than 0.2 eV or, if that minimum is no hop away, by a way no higher than its lowest hop. Values are for the settled form unless they say otherwise. Only forms with the H on metal were searched, and a hydroxyl beside trapped electrons may lie lower. Further electrons count as the defect's if a metal within 4.2 Å of the H has a good share of them, so their trap may be a new bond beside it. Some starts at −1 moved metals or an O by 1 to 3 Å to make room for one, and how fast such a form arises is unknown. The learned potential followed up only the first round of those starts, and only where that gave a new or lower form. A formation energy has the Fermi level at the conduction edge, counts O from ½O₂ and H from ½H₂ at rest, and has Kumagai and Oba's correction for a charge's images. A level (q/q′) is the Fermi level at which those charges tie. Levels are counted from the same method's conduction edge in the perfect cell, with its atoms at rest, so a negative one is in the gap and a positive one in the band. A hop moves an O or H by over 1.5 Å to another site, or changes what an H is bonded to. It keeps any trapped electrons at every minimum and saddle on its way, and in r²SCAN has a barrier back of at least 0.15 eV. Its barrier is r²SCAN's highest saddle over the start, with no zero-point energy or correction for images. Where it has several, those within 0.1 eV of that one were tested too, and some lower ones, as where its prefactor is large. Its rate adds the waiting time over any of them that lengthens the wait by a quarter or more in some method. An untested one may still be the slowest. A rate is along that one way, and counts no time in any minimum but the start. A hop's end may fall further. A single hop may be undone, so these aren't the activation energies of diffusion. Rates are from harmonic transition-state theory with quantum modes and no thermal expansion, times Skodje and Truhlar's tunnelling factor for a parabolic barrier. A prefactor is one saddle's rate divided by exp(−barrier/kT), so it includes the zero-point energy, which the barrier leaves out. Every method's rate has r²SCAN's prefactor, in which any other mode within 15 cm⁻¹ of zero counts as 15. A site that has no such form, as one that traps nothing, has no value. A hop is a site's lowest of its sort in r²SCAN, even where the defect would sooner ionise. A site has no value where none of that sort was converged, and may have none where its search suggests a lower one, so those that have one needn't be typical. Nor has it one in a method in which the hop is shallow, with a filled level at its start or a counted saddle over the conduction edge or within 0.3 eV of it. Two sites of a cell that give the same values, as where they lead to one form, count once. Each quantity is over the sites that have it in all the methods shown, and a method that lacks over a fifth of its sites isn't shown. Sites are grouped by the metals about the vacant site, the hydroxyl's O or the hydride, and for a level about the O that was taken out.", "film's_making": "The film is modelled by 8 cubic, periodic and stoichiometric cells of 174 atoms, with no surface and no hydrogen of their own. A learned potential cooled each from a melt, at 10 K/ps from 1,900 to 700 K, at no pressure. r²SCAN relaxed the cells to zero pressure, though a cube keeps a shear stress of about 1 GPa, and aged them: it put a vacancy (neutral, and +2) or a proton at each O, or a hydride beside each metal atom, relaxed, undid that and relaxed again, and kept any form that was over 0.04 eV lower with no O–O or metal–metal bond. A wider search can still find lower ones. A sputtered or ALD film isn't made so, and its structure may differ.", "known_errors": {"levels": "At 34 sites r²SCAN's search was repeated with twice the effort and another seed. Of their 60 forms, 49 kept their energy within 0.05 eV. Seven came out lower, by up to 0.4 eV (about 30% of r²SCAN's gap), and four higher, by up to 0.75. Forms in five compositions were relaxed again in cells eight times as large, in r²SCAN at the lower cutoff and with no new search. Some bare vacancies then gave their electrons to the band, and fell by 0.4 to 1.5 eV (30% of r²SCAN's gap or more), so the small cell can hold forms that a film wouldn't. They were all three neutral ones whose filled level lay within 0.3 eV of the conduction edge, three of 13 from there to 0.7, and seven of nine at +1 within 0.6, but none of 13 deeper forms. With electrons kept at the defect, 39 levels moved by 0.05 eV (root mean square; 4% of that gap), and 81 formation energies by 0.06, but 20 others, in which more than five atoms move over 0.5 Å, by 0.18 (15%). At the same structures, 16 r²SCAN levels differed in VASP by 0.04 eV, and 40 formation energies by 0.07 (root mean squares; 3 and 5% of the gap). From each method's conduction edge, 29 levels lay on average 0.57 eV higher in r²SCAN than in the RPA with G₀W₀'s edge, and 0.40 higher in HSE06 (19 and 14% of G₀W₀'s gap). DD-PBE0's and HISS's differed from the RPA's by 2 and 5% of it (root mean squares), though their gaps are 17% wider. Those tests were made before starts that rearrange the film were added at −1. With about twice the starts, that form's energy then stayed within 0.05 eV at 11 of 16 sites, fell at two, by up to 0.7 eV (about half of r²SCAN's gap), and rose at three, by up to 0.5. In cells eight times as large, 20 forms with two electrons trapped beside one H were relaxed again too. Five of the nine whose filled level lay over r²SCAN's conduction edge or within 0.3 eV of it gave them to the band, but none of 11 deeper ones. With their electrons kept, their levels moved by 0.05 eV (root mean square; 3% of r²SCAN's gap). ", "hops": "At 34 sites r²SCAN's search was repeated with twice the effort and another seed. Of their 50 lowest barriers, 37 stayed within 0.05 eV. The rest moved by a median of 24%, and three several-fold, mostly as the defect began in another form. At the full cutoff and with opposite finite differences, 12 hops' r²SCAN prefactors moved by 0.08 of a decade (root mean square; 20%), but the harmonic approximation itself wasn't tested. Converged again in cells eight times as large, in r²SCAN at the lower cutoff, 61 barriers moved by 0.10 eV (root mean square; 12% of their mean), and most where the defect rearranges the film widely. Nine more had saddles whose filled level lay over r²SCAN's conduction edge or within 0.3 eV of it, and at least four of those ionised. Even with their electrons kept at the defect, the nine fell by 25% on average (17% in HSE06 at those structures), and two by over 75%. At the same structures, 31 r²SCAN barriers differed in VASP by 0.05 eV (root mean square; 6%). Against the RPA at the same structures, 36 barriers of defects with H were on average 12% lower in r²SCAN, and 7 to 8% in HSE06 and DD-PBE0, while HISS's scattered by 12%. For 24 of bare vacancies, the root mean square difference was 5% in HSE06 and DD-PBE0, 10% in r²SCAN and 14% in HISS."}, "lab_check": {"levels": "We found no measured thermodynamic level or formation energy of this defect in an amorphous film, so those and their trends with composition are unchecked. In crystalline ZnO, r²SCAN makes H on an O site a shallow donor, as is observed. Five of hydrogen's harmonic wavenumbers in crystalline ZnO and In₂O₃ were 5.3% from measured ones in r²SCAN (root mean square, with the stretches' anharmonicity taken out), which just misses our bar of 5%. This defect's two were 8% low and 5% high. HSE06's gap of amorphous InGaZnO₄ is 21% under measured ones, and DD-PBE0's and HISS's are 8 to 9% over.", "hops": "We found no measured barrier or rate that is known to be this defect's, so these values are unchecked. Models of films' anneals and transistors' drift that were built on like calculations have missed their tests against measurements."}, "density_g/cm³": 5.2, "sites": "24 in 8 cells, each chosen at random, apart from its cell's others", "of_which_are_in_a_lower_form_of_their_cell,_to_which_the_defect_led,_and_needn't_be_typical": 2, "mean_gap_eV": {"r²SCAN": 2.22, "HSE06": 3.43, "DD-PBE0": 4.74, "HISS": 4.41, "HSE06, relaxed": 3.46}, "sites_that_trap_no_further_electrons_in_r²SCAN,_which_alone_searched_them": 0, "other_sites_by_their_stable_charge_at_the_conduction_edge,_before_any_hop": {"r²SCAN": {"+1": 19, "−1": 5}, "HSE06": {"+1": 13, "−1": 11}, "DD-PBE0": {"−1": 23, "+1": 1}, "HISS": {"−1": 20, "+1": 4}, "HSE06, relaxed": {"−1": 12, "+1": 12}}, "the level (+1/−1) from the conduction edge, in eV": {"sites": 24, "mean": {"r²SCAN": 0.28, "HSE06": 0.04, "DD-PBE0": -0.48, "HISS": -0.27, "HSE06, relaxed": 0.01}, "standard_deviation": {"r²SCAN": 0.26, "HSE06": 0.26, "DD-PBE0": 0.26, "HISS": 0.27, "HSE06, relaxed": 0.26}, "least": {"r²SCAN": -0.23, "HSE06": -0.49, "DD-PBE0": -1.02, "HISS": -0.82, "HSE06, relaxed": -0.52}, "most": {"r²SCAN": 0.78, "HSE06": 0.55, "DD-PBE0": 0.06, "HISS": 0.32, "HSE06, relaxed": 0.51}, "HSE06's_mean_by_the_metals": {"Ga2Zn": "0.11 at 5 sites", "Ga3": "0.04 at 17 sites"}, "note": "At 1 of the film's sites the form at charge −1 lies over 1 eV above another trap that its search found, and such sites raise the mean."}, "the level (+1/−1) from the conduction edge once each charge has made the most downhill of its lowest few hops, if any, in eV": {"sites": 24, "mean": {"r²SCAN": 0.36, "HSE06": 0.13, "DD-PBE0": -0.39, "HISS": -0.2, "HSE06, relaxed": 0.11}, "standard_deviation": {"r²SCAN": 0.22, "HSE06": 0.22, "DD-PBE0": 0.22, "HISS": 0.24, "HSE06, relaxed": 0.21}, "least": {"r²SCAN": -0.02, "HSE06": -0.26, "DD-PBE0": -0.76, "HISS": -0.56, "HSE06, relaxed": -0.28}, "most": {"r²SCAN": 0.78, "HSE06": 0.55, "DD-PBE0": 0.06, "HISS": 0.32, "HSE06, relaxed": 0.51}, "HSE06's_mean_by_the_metals": {"Ga2Zn": "0.18 at 5 sites", "Ga3": "0.15 at 17 sites"}, "note": "At 1 of the film's sites the form at charge −1 lies over 1 eV above another trap that its search found, and such sites raise the mean."}, "the formation energy at charge +1, in eV": {"sites": 24, "mean": {"r²SCAN": 4.0, "HSE06": 4.13, "DD-PBE0": 4.72, "HISS": 4.74, "HSE06, relaxed": 4.15}, "standard_deviation": {"r²SCAN": 0.41, "HSE06": 0.41, "DD-PBE0": 0.42, "HISS": 0.43, "HSE06, relaxed": 0.41}, "least": {"r²SCAN": 3.37, "HSE06": 3.53, "DD-PBE0": 4.07, "HISS": 3.99, "HSE06, relaxed": 3.55}, "most": {"r²SCAN": 4.82, "HSE06": 4.9, "DD-PBE0": 5.41, "HISS": 5.41, "HSE06, relaxed": 4.92}, "HSE06's_mean_by_the_metals": {"Ga2Zn": "3.87 at 5 sites", "Ga3": "4.16 at 17 sites"}}, "the formation energy at charge −1, in eV": {"sites": 24, "mean": {"r²SCAN": 4.57, "HSE06": 4.21, "DD-PBE0": 3.77, "HISS": 4.19, "HSE06, relaxed": 4.18}, "standard_deviation": {"r²SCAN": 0.42, "HSE06": 0.42, "DD-PBE0": 0.42, "HISS": 0.45, "HSE06, relaxed": 0.41}, "least": {"r²SCAN": 3.65, "HSE06": 3.26, "DD-PBE0": 2.79, "HISS": 3.17, "HSE06, relaxed": 3.23}, "most": {"r²SCAN": 5.36, "HSE06": 5.01, "DD-PBE0": 4.57, "HISS": 5.0, "HSE06, relaxed": 4.98}, "HSE06's_mean_by_the_metals": {"Ga2Zn": "4.09 at 5 sites", "Ga3": "4.24 at 17 sites"}, "note": "At 1 of the film's sites the form at charge −1 lies over 1 eV above another trap that its search found, and such sites raise the mean."}, "the trapped electrons' Kohn–Sham level, where it's the highest filled one, at charge −1, from the conduction edge, in eV": {"sites": 23, "mean": {"r²SCAN": -1.17, "HSE06": -1.94, "DD-PBE0": -3.11, "HISS": -2.63, "HSE06, relaxed": -1.94}, "standard_deviation": {"r²SCAN": 0.26, "HSE06": 0.3, "DD-PBE0": 0.32, "HISS": 0.34, "HSE06, relaxed": 0.28}, "least": {"r²SCAN": -1.66, "HSE06": -2.45, "DD-PBE0": -3.64, "HISS": -3.19, "HSE06, relaxed": -2.45}, "most": {"r²SCAN": -0.4, "HSE06": -0.99, "DD-PBE0": -2.09, "HISS": -1.5, "HSE06, relaxed": -1.09}, "HSE06's_mean_by_the_metals": {"Ga2Zn": "-2.10 at 5 sites", "Ga3": "-1.89 at 16 sites"}, "note": "It leaves out any site whose level is buried in the valence band in one of these methods, and so may be too shallow."}, "the energy of filling the same site's vacancy from H₂, from charge 0 to +1, for each H and with electrons at the conduction edge, in eV": {"sites": 21, "mean": {"r²SCAN": 0.16, "HSE06": 0.46, "DD-PBE0": 0.94, "HISS": 0.7, "HSE06, relaxed": 0.48}, "standard_deviation": {"r²SCAN": 0.45, "HSE06": 0.46, "DD-PBE0": 0.47, "HISS": 0.5, "HSE06, relaxed": 0.46}, "least": {"r²SCAN": -0.52, "HSE06": -0.22, "DD-PBE0": 0.27, "HISS": -0.07, "HSE06, relaxed": -0.19}, "most": {"r²SCAN": 1.1, "HSE06": 1.46, "DD-PBE0": 2.0, "HISS": 1.83, "HSE06, relaxed": 1.48}, "HSE06's_mean_by_the_metals": {"Ga2Zn": "0.56 at 4 sites", "Ga3": "0.43 at 15 sites"}}, "the energy of filling the same site's vacancy from H₂, from charge +2 to +1, for each H and with electrons at the conduction edge, in eV": {"sites": 19, "mean": {"r²SCAN": -0.8, "HSE06": -1.04, "DD-PBE0": -1.63, "HISS": -1.55, "HSE06, relaxed": -1.06}, "standard_deviation": {"r²SCAN": 0.62, "HSE06": 0.62, "DD-PBE0": 0.63, "HISS": 0.69, "HSE06, relaxed": 0.62}, "least": {"r²SCAN": -1.91, "HSE06": -2.16, "DD-PBE0": -2.77, "HISS": -2.77, "HSE06, relaxed": -2.18}, "most": {"r²SCAN": 0.66, "HSE06": 0.46, "DD-PBE0": -0.06, "HISS": 0.21, "HSE06, relaxed": 0.43}, "HSE06's_mean_by_the_metals": {"Ga2Zn": "-1.04 at 4 sites", "Ga3": "-1.06 at 13 sites"}}, "the barrier of the lowest hop found at charge +1 (from H on metal to a hydroxyl), in eV": {"sites": 24, "mean": {"r²SCAN": 1.22, "HSE06": 1.25, "DD-PBE0": 1.32, "HISS": 1.46, "HSE06, relaxed": 1.25}, "standard_deviation": {"r²SCAN": 0.26, "HSE06": 0.26, "DD-PBE0": 0.27, "HISS": 0.29, "HSE06, relaxed": 0.26}, "least": {"r²SCAN": 0.81, "HSE06": 0.82, "DD-PBE0": 0.9, "HISS": 1.03, "HSE06, relaxed": 0.82}, "most": {"r²SCAN": 1.72, "HSE06": 1.77, "DD-PBE0": 1.84, "HISS": 2.02, "HSE06, relaxed": 1.77}, "HSE06's_mean_by_the_metals": {"Ga2Zn": "1.43 at 5 sites", "Ga3": "1.20 at 17 sites"}}, "log10 of the rate per second of the lowest hop found at charge +1 (from H on metal to a hydroxyl), at 100 °C": {"sites": 24, "mean": {"r²SCAN": -2.2, "HSE06": -2.6, "DD-PBE0": -3.6, "HISS": -5.4, "HSE06, relaxed": -2.6}, "standard_deviation": {"r²SCAN": 3.4, "HSE06": 3.4, "DD-PBE0": 3.4, "HISS": 3.6, "HSE06, relaxed": 3.4}}, "log10 of the rate per second of the lowest hop found at charge +1 (from H on metal to a hydroxyl), at 250 °C": {"sites": 24, "mean": {"r²SCAN": 2.1, "HSE06": 1.8, "DD-PBE0": 1.1, "HISS": -0.2, "HSE06, relaxed": 1.8}, "standard_deviation": {"r²SCAN": 2.4, "HSE06": 2.4, "DD-PBE0": 2.4, "HISS": 2.6, "HSE06, relaxed": 2.4}}, "log10 of the rate per second of the lowest hop found at charge +1 (from H on metal to a hydroxyl), at 400 °C": {"sites": 24, "mean": {"r²SCAN": 4.6, "HSE06": 4.4, "DD-PBE0": 3.8, "HISS": 2.8, "HSE06, relaxed": 4.3}, "standard_deviation": {"r²SCAN": 1.9, "HSE06": 1.9, "DD-PBE0": 1.9, "HISS": 2.0, "HSE06, relaxed": 1.9}}, "the barrier of the lowest hop found at charge +1 (H moves among the metals), in eV": {"sites": 18, "mean": {"r²SCAN": 1.52, "HSE06": 1.55, "DD-PBE0": 1.58, "HISS": 1.66, "HSE06, relaxed": 1.55}, "standard_deviation": {"r²SCAN": 0.54, "HSE06": 0.55, "DD-PBE0": 0.56, "HISS": 0.59, "HSE06, relaxed": 0.55}, "least": {"r²SCAN": 0.33, "HSE06": 0.47, "DD-PBE0": 0.52, "HISS": 0.54, "HSE06, relaxed": 0.48}, "most": {"r²SCAN": 2.6, "HSE06": 2.61, "DD-PBE0": 2.63, "HISS": 2.68, "HSE06, relaxed": 2.6}, "HSE06's_mean_by_the_metals": {"Ga2Zn": "1.97 at 4 sites", "Ga3": "1.44 at 14 sites"}}, "log10 of the rate per second of the lowest hop found at charge +1 (H moves among the metals), at 100 °C": {"sites": 16, "mean": {"r²SCAN": -6.8, "HSE06": -7.2, "DD-PBE0": -7.5, "HISS": -8.6, "HSE06, relaxed": -7.2}, "standard_deviation": {"r²SCAN": 7.7, "HSE06": 7.7, "DD-PBE0": 7.7, "HISS": 8.0, "HSE06, relaxed": 7.6}}, "log10 of the rate per second of the lowest hop found at charge +1 (H moves among the metals), at 250 °C": {"sites": 16, "mean": {"r²SCAN": -1.1, "HSE06": -1.4, "DD-PBE0": -1.6, "HISS": -2.4, "HSE06, relaxed": -1.4}, "standard_deviation": {"r²SCAN": 5.5, "HSE06": 5.5, "DD-PBE0": 5.5, "HISS": 5.8, "HSE06, relaxed": 5.5}}, "log10 of the rate per second of the lowest hop found at charge +1 (H moves among the metals), at 400 °C": {"sites": 16, "mean": {"r²SCAN": 2.1, "HSE06": 1.8, "DD-PBE0": 1.7, "HISS": 1.1, "HSE06, relaxed": 1.8}, "standard_deviation": {"r²SCAN": 4.3, "HSE06": 4.3, "DD-PBE0": 4.3, "HISS": 4.5, "HSE06, relaxed": 4.3}}}